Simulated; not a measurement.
{"formula": "MgSnAsP", "space_group": "I2_12_12_1", "property": "point defect", "of": {"defect": "O on P's site"}, "method": {"name": "r²SCAN+rVV10 supercell at one k-point, searched from several starting structures in PBEsol, corrected for its size, and set against HSE06's band edges", "program": "VASP 6.6.1, with our DFT code for the band edges and the permittivity, and pydefect 0.10.1 for the correction", "known_error": "Twenty donors' levels were 0.15 eV from measured ones on average, but the seven deeper than 0.1 eV were 0.4 off and the worst 1.4; formation energies were 0.5 eV off for Schottky and Frenkel pairs, nearly all in halides, and a like calculation of neutral oxygen vacancies was 0.8 eV off."}, "notes": ["Charges from +1 to −1 were calculated, in a supercell of 48 atoms whose images lie 11.1 Å apart. There, at one mean-value k-point, away from Γ, VASP relaxed ten defect structures with PBEsol, and then, with r²SCAN+rVV10, the best at each charge that the defect held. A relaxation stops, often at its first step in the second functional, once it is predicted to gain under 4 meV more in the first or 8 meV in the second, and that gain is counted. One that runs out of steps may have up to 50 meV left. The size correction (after Kumagai and Oba) uses a static permittivity of 10.9 to 11.8 by axis.", "O₂ is taken as no richer than at 1000 K and 1 bar, and all else is at 0 K.", "Only the nearest neighbours are listed, so longer bonds may be left out.", "The remaining notes are on the crystal's structure and ground state.", "The gap in r²SCAN+rVV10 is typically 20 to 30% too narrow, by our tests."], "values": {"host_band_gap_eV": 1.71, "stable_charges": [1, 0, -1], "transition_levels": [{"charges": "+1/0", "above_valence_band_eV": 0.61, "below_conduction_band_eV": 1.1}, {"charges": "0/-1", "above_valence_band_eV": 0.93, "below_conduction_band_eV": 0.78}], "formation_energy_with_fermi_level_at_valence_band_top_eV": {"+1": 2.17, "0": 2.78, "-1": 3.72}, "formation_energy_with_fermi_level_in_mid_gap_eV": 2.78, "growth_for_these_energies": {"favours_the_defect": "most", "chemical_potentials_from_elements_at_0_K_eV": {"O": -4.83, "P": -0.19}, "in_equilibrium_with": ["solid Sn₄As₃ from the Materials Project", "solid MgP₄ from the Materials Project", "solid MgSnAs₂ from the Materials Project", "solid MgO from the Materials Project"]}, "unpaired_electrons": {"+1": 0, "0": 1, "-1": 0}, "capture_of_a_carrier": {"charge_before": -1, "captures": "hole", "zero_phonon_line_eV": 0.93, "relaxation_energy_eV": 0.39, "mean_phonon_energy_meV": 22, "huang_rhys_factor": 17.6, "classical_barrier_to_nonradiative_capture_eV": 0.19, "emission_peak_if_radiative_eV": 0.54, "emission_width_at_300_K_eV": 0.35}}, "structure": {"cell": {"a": 5.934, "b": 6.011, "c": 11.674}, "sites": [["Mg", "4c", 0, 0.25, 0.1169], ["Sn", "4c", 0, 0.25, 0.6235], ["As", "4a", 0.7562, 0, 0.25], ["P", "4b", 0.25, 0.9916, 0]], "relaxed_in": "r²SCAN+rVV10", "starting_structure": "a calculated one from the Open Quantum Materials Database"}, "ground_state": {"method": "r²SCAN+rVV10", "program": "our DFT code", "energy_above_hull_meV_per_atom": 3, "magnetic_order": "none"}, "notes_on_the_results": {"notes": ["Aligned by the mean electrostatic potential, HSE06's valence-band top lies 0.22 eV below r²SCAN+rVV10's, and its conduction-band bottom 0.11 eV above r²SCAN+rVV10's, whose gap is 1.38 eV with the supercell's settings. These values leave out spin–orbit coupling, which narrows the ground state's gap by 0.04 eV. Unless it is said below, a deep level stays put while those edges move, so its depth changes by that edge's shift.", "At a charge of +1, it has 2 Mg at 2.13 Å and 2 Sn at 2.32 Å, where P had 2 Sn at 2.53 Å and 2 Mg at 2.54 Å. At a charge of 0, with one unpaired electron and 43% of the atoms' spin on one Sn, it has 2 Mg at 1.99 to 2.02 Å and 1 Sn at 2.09 Å, where P had 2 Sn at 2.53 Å and 2 Mg at 2.54 Å (of which 1 Sn is now 3.18 Å away), and lies 0.6 Å off the site. At a charge of −1, it has 2 Mg at 1.97 to 2.00 Å and 1 Sn at 2.05 Å, where P had 2 Sn at 2.53 Å and 2 Mg at 2.54 Å (of which 1 Sn is now 3.20 Å away), and lies 0.9 Å off the site.", "These energies put the crystal 3 meV per atom above its competing phases of other formulas, which is within the functional's error, so it is taken as level with them, which narrows the chemical potentials' range or fixes them.", "At a charge of −1 the defect can capture a hole from the valence-band top, which frees 0.93 eV. The atoms then move, by 5.1 amu^½ Å in mass-weighted distance, and give 0.39 eV to phonons, so the emission peaks at 0.54 eV. Of that relaxation, 0.04 eV is the correction for the cell's size, mostly for the ions' polarisation beyond it. The motion and its forces are only those within the cell. By the forces that set off that motion, the phonons' mean energy is 22 meV, and so the Huang–Rhys factor is 18. That makes the band 0.22 eV wide at half its height in the cold, and 0.35 eV at 300 K. The two states' parabolas cross 0.19 eV up, which is the classical barrier to capture without light. Any error in HSE06's gap passes into these energies. Stiff modes rule the phonons' mean energy, so the Huang–Rhys factor is a lower bound. In our tests in GaN, this method's emission peaks were 0.15 to 0.9 eV too low."]}, "run_times": {"this_property": ["Our DFT code, r²SCAN single point, 2 runs (8 atoms): 4 s (48 k-points) and 14 s (200 k-points) on 4 vCPUs.", "Our DFT code, r²SCAN single point with band energies, 3 runs (8 atoms): from 5 s (5×5×5 k-mesh, bands at 4 k-points) to 22 s (48 k-points, bands at 76 k-points) on 4 vCPUs, summing to 41 s.", "Our DFT code, HSE06 single point with band energies (8 atoms, 75 k-points, bands at 3 k-points): 69 s on 16 vCPUs (AMD EPYC).", "Our DFT code, r²SCAN DFPT Γ-point phonons, permittivity and Born charges with their ground state (8 atoms, 135 k-points, 540-point k-mesh for the density and further k-points of its own for the field's response): 82 s on 16 vCPUs (AMD EPYC).", "pydefect, finite-size charge corrections, 10 runs: 2 to 3 s each on 4 vCPUs (AMD EPYC), summing to 22 s.", "Its runs, timed or not, include those on the perfect crystal, and any on an element, but not those behind its hull of competing phases."]}}